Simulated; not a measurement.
{"fragment": "CHCHCHC", "formula": "C4H3", "face": "CoSi₂(111)", "about": "Part of a network of reactions for the thermal atomic layer deposition of CoSi2 on itself. The slab was cut from the crystal at rev-vdW-DF2's lattice (a = 5.349 Å), and is 10.7 Å thick, with its lowest 50% of atoms held and Si outermost. In rev-vdW-DF2 it had the lowest surface energy of 18 endings of 9 low-index faces that aren't polar, each in its smallest cell, at chemical potentials midway between those of the film's equilibria with its two neighbouring solids. In rev-vdW-DF2's tests of this slab with Cl, CO and an adatom, a finer k-mesh than the energies' moved an energy of adsorption by up to 0.02 eV (1.6%), a wider cell (where the site was the same) by 0.01 eV (1.2%), and more held layers by 0.09 eV (7.5%), where the percentages are of those energies' mean size.", "method": "Plane-wave PAW DFT. rev-vdW-DF2 made the structures and vibrations, from starts that learned potentials proposed, and r²SCAN+rVV10, optB88-vdW and RPBE are single points on those structures. optB88-vdW is close kin to rev-vdW-DF2, so their agreement shows little, and RPBE has no dispersion, so it binds large fragments too weakly. A star marks what is adsorbed. Each fragment is alone in its cell on a clean face, where a film that grows is crowded and rough. Energies are electronic, with no zero-point energy unless they say so. The slab is Co36Si72, with its lowest 54 atoms held, in a cell of 1.12 nm² by 27.5 Å, with a dipole correction. Its k-mesh is 2×2 shifted for structures and 3×3 shifted for energies, which are extrapolated from a Gaussian smearing of 0.2 eV. Each energy had a search for lower electronic states. rev-vdW-DF2's also tested for a magnet, and the other methods have spin only where it found one. Free molecules and solids were relaxed in rev-vdW-DF2 too, in cells and meshes of their own, and each method has one cutoff for them and the slab. Atoms count as bonded within 1.22 times the sum of their covalent radii plus 0.1 Å, and hollows of different stacking aren't told apart. Wavenumbers are with the slab held still, so by the reduced mass the stretch of a bond to one of its atoms is too low, by up to about half where that atom is much the lighter.", "search": "The learned potential PET-MAD relaxed 112 starts, which were made by docking it at random sites. It then tried 64 changes to the lowest. Another learned potential relaxed 144 more starts. DFT relaxed 3 of the proposed structures.", "known_errors": ["Against 9 binding energies of H, O and small molecules on Ru, Rh and Ir, derived from measurements, the mean absolute error was 0.33 eV (29% of the mean size) in rev-vdW-DF2, 0.49 (43%) in r²SCAN+rVV10, 0.33 (29%) in optB88-vdW and 0.29 (25%) in RPBE. In rev-vdW-DF2, all of them were too strong. RPBE's error is mostly that of NH₃ and two alkanes, which it binds too weakly or not at all. In rev-vdW-DF2, 7 differences between them of over 0.2 eV (0.61 on average) were 25% off, and 100% had the right sign. So rev-vdW-DF2 missed our pass mark (0.2 eV and 25%, with differences under 50% off and 85% right in sign). Trends between faces are barely tested. No measured case had a halogen, a precursor or a large ligand, or was on Mo or a compound.", "A random 75 early fragments were searched again, about three times as hard and from another seed. In rev-vdW-DF2 that found a state over 0.1 eV lower (3% of a mean formation energy) in 6 of them, by at most 0.8 eV. The larger ones among them had had about 50 to 65 starts on PET-MAD, where later ones have 112."], "first_starts_that_became_something_else_on_PET-MAD": {"CHCHCCH*": 3, "cyclo[CCHCHCH]*": 2, "CHCCHC* + H*": 1, "cyclo[CCH(CH)CH]*": 1}, "formation_energy_eV": {"reaction": "4 CH4(g) → CHCHCHC* + 6.5 H2(g)", "rev-vdW-DF2": 5.08, "r²SCAN+rVV10": 5.49, "optB88-vdW": 5.06, "RPBE": 6.24, "range": "1.18 eV, 22% of their mean size (0.43 eV without RPBE)", "signs": "agree"}, "in_rev-vdW-DF2": {"bonded": "C to 1 Co and 1 Si (×2)", "bonds_to_the_slab_Å": {"C1–Si(s)": [1.85], "C1–Co(s)": [1.88], "C6–Si(s)": [1.84], "C6–Co(s)": [2.34]}, "own_bonds_Å": {"C1–C2": 1.38, "C2–H3": 1.1, "C2–C4": 1.4, "C4–H5": 1.1, "C4–C6": 1.4, "C6–H7": 1.09}, "bader_charge_e": -1.65, "bader_charges_e": {"C1": -0.94, "C2": 0.0, "H3": 0.04, "C4": -0.0, "H5": 0.03, "C6": -0.81, "H7": 0.04}, "work_function_eV": {"clean": 5.15, "with_it": 4.67}, "d_band_centre_of_the_bonded_atoms_when_clean_eV": -1.26, "largest_move_of_a_slab_atom_Å": 0.21, "wavenumbers_cm-1": "98 178 224 324 389 420 500 597 723 769 833 919 1025 1139 1237 1260 1406 1454 3015 3031 3047", "poses_and_their_eV_above_it_on_the_structures_mesh": [["C to 1 Co and 1 Si (×2)", 0.0], ["C to 2 Co and 2 Si; C to 1 Co and 1 Si (×3)", 0.18]], "structure_Å": "C1 0.00 0.00 1.10; C2 0.47 0.67 2.21; H3 1.09 0.12 2.93; C4 0.31 2.05 2.43; H5 0.68 2.46 3.38; C6 -0.25 2.93 1.48; H7 -0.50 3.93 1.83; Co(s) -1.01 0.08 -0.49; Si(s) 0.95 -1.22 0.08; Co(s) 0.87 3.30 -0.53; Si(s) -1.16 2.24 0.04"}, "run_times": ["a search for a fragment's poses with the learned potential PET-MAD (115 atoms): 795 s on 16 vCPUs (Intel Xeon).", "relaxations with a learned potential, and not DFT (115 atoms): 27 s on one shared H100.", "rev-vdW-DF2 relaxation of a slab, 4 runs (108 to 115 atoms): 32 to 149 s each on 16 vCPUs (AMD EPYC, Intel Xeon).", "rev-vdW-DF2 single point on a slab, with a search for lower electronic states, 3 runs (108 to 115 atoms): 19 to 266 s each on 16 vCPUs (AMD EPYC).", "r²SCAN+rVV10 single point on a slab, with a search for lower electronic states, 2 runs (108 to 115 atoms): 115 to 148 s each on 16 vCPUs (AMD EPYC).", "optB88-vdW single point on a slab, with a search for lower electronic states, 2 runs (108 to 115 atoms): 45 to 94 s each on 16 vCPUs (AMD EPYC, Intel Xeon).", "RPBE single point on a slab, with a search for lower electronic states, 2 runs (108 to 115 atoms): 34 to 59 s each on 16 vCPUs (AMD EPYC, Intel Xeon).", "rev-vdW-DF2 force constants of an adsorbate by finite differences in the DFT code, 2 runs (115 atoms): 345 to 495 s each on 16 vCPUs (AMD EPYC, Intel Xeon)."]}